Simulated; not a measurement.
{"formula": "YPd2Sn", "space_group": "P6_3/mmc", "property": "relaxed structure and formation energy", "method": {"name": "r²SCAN", "program": "dft", "known_error": "On alloys and other crystals with few anions or none in our tests, it missed measured formation enthalpies by 0.05 eV per atom and volumes by 1.5% on average. Its competing phases and elements may have used any of our builds. Put on one zero, their energies agreed within 0.13 meV per atom in nine of ten, but about one magnetic run in fifty ended in another state."}, "notes": ["A learned potential took the relaxation's first steps, and DFT finished it. No distortion of lower symmetry was looked for, except any that an order of spins or orbitals brings, so the crystal may be unstable against one.", "The values with spin–orbit coupling rest on a further run, with no atom moved. All the others leave it out.", "The hull is built from a list of measured and predicted phases of these elements, in the same method. Most of those were relaxed by a learned potential and then loosely by DFT, which in a few left the potential's cell as it was.", "In our tests the cohesive energies of 22 transition metals missed by 0.4 eV per atom on average, and a compound carries its elements' errors in proportion.", "The states at the Fermi level are averaged over about 0.1 eV.", "The formation energy is relative to hcp Y (ferromagnetic in r²SCAN, unlike the real metal; the moments lower that metal by about 40 meV per Y atom), fcc Pd (ferromagnetic in r²SCAN, unlike the real metal; the moments lower that metal by about 10 meV per Pd atom) and grey Sn.", "r²SCAN puts grey tin, the reference for Sn, about 0.1 eV per atom too far below white tin, the metal (against the real difference in Mehl et al., arXiv:2010.07168). So a metal's formation energy can be about 0.1 eV too high for each Sn atom, as our fit to measured intermetallics also finds, with a wide scatter. That changes its energy above the hull only where elemental Sn is a competing phase."], "values": {"formation_energy_eV_per_atom": -0.913, "energy_above_hull_meV_per_atom": 0, "cohesive_energy_eV_per_atom": 4.81, "band_gap_eV": 0.0, "states_at_fermi_level_per_eV_per_atom": 0.45, "unenhanced_sommerfeld_coefficient_mJ_per_K2_per_mol_of_atoms": 1.07, "density_g_per_cm3": 8.67, "volume_Å3_per_atom": 20.14, "magnetic_order": "none", "formation_energy_with_spin_orbit_eV_per_atom": -0.91, "band_gap_with_spin_orbit_eV": 0.0, "states_at_fermi_level_with_spin_orbit_per_eV_per_atom": 0.46, "dimensions_of_bonding": 3, "is_polar": false, "nearest_neighbours_Å": {"Pd–Sn": 2.74, "Y–Pd": 3.0}, "neighbours": {"Y": "8 Pd (2 at 3.00 and 6 at 3.02 Å) and 6 Sn at 3.46 Å", "Pd": "3 Sn at 2.74 Å, 4 Pd (1 at 2.96 and 3 at 3.04 Å) and 4 Y (1 at 3.00 and 3 at 3.02 Å)", "Sn": "6 Pd at 2.74 Å and 6 Y at 3.46 Å"}, "lowest_mixture_of_other_formulas": [{"formula": "Y3Pd7Sn3", "space_group": "P6_3/m", "share_of_atoms": 0.812, "formation_energy_eV_per_atom": -0.868, "structure_is_by_analogy": true}, {"formula": "YPdSn", "space_group": "Pnma", "share_of_atoms": 0.188, "formation_energy_eV_per_atom": -0.989, "structure_is_from": "the Materials Project"}], "energy_above_that_mixture_meV_per_atom": -22}, "measured": ["Measured on Pd2YSn (phase not stated): band gap 0 eV (a metal, no gap).", "Measured on YPd2Sn (Fm-3m): band gap 0 eV (a metal, no gap).", "Measured on YSnPd2 (Fm-3m): volume 18.96 Å³/atom (diffraction).", "Measured on YSnPd2 (Fm-3m): volume 18.81 Å³/atom (diffraction)."], "structure": {"cell": {"a": 4.554, "c": 8.971}, "sites": [["Y", "2c", "1/3", "2/3", 0.25], ["Pd", "4f", "1/3", "2/3", 0.5849], ["Sn", "2a", 0, 0, 0]], "relaxed_in": "r²SCAN", "before_relaxation": {"source": "a calculated one from the Alexandria database", "space_group": "P6_3/mmc", "cell": {"a": 4.596, "c": 8.995}, "sites": [["Y", "2c", "1/3", "2/3", 0.25], ["Pd", "4f", "1/3", "2/3", 0.5856], ["Sn", "2a", 0, 0, 0]]}}, "notes_on_the_results": {"notes": ["Another structure of this formula, a measured one (COD 1523938) in space group Fm-3m, lies 28 meV per atom above the crystal.", "The relaxed crystal is itself among the listed phases, one built by analogy with a form of YPt₂Sn.", "No lower state came from starting with parallel or opposed spins."]}, "run_times": {"relaxation_and_ground_state": ["The learned potential PET-MAD, first guess at the structure, which DFT may not use (8 atoms): 14 s on 4 vCPUs (AMD EPYC).", "r²SCAN single point, 7 runs (8 atoms): from 9 s (75 k-points, spin-polarised) to 17 s (726 k-points) on 4 vCPUs (AMD EPYC), summing to 80 s.", "r²SCAN single point, 3 runs (16 atoms, 128 k-points, spin-polarised, light settings): 10 to 16 s each on 16 vCPUs (AMD EPYC), summing to 41 s.", "r²SCAN relaxation (8 atoms, 320 k-points, 5 steps): 13 s on 4 vCPUs (AMD EPYC).", "r²SCAN relaxation (8 atoms, 726 k-points, 4 steps): 8 s on 16 vCPUs (AMD EPYC).", "r²SCAN single point with band energies (8 atoms, 405 k-points, bands at 147 k-points): 19 s on 4 vCPUs (AMD EPYC).", "r²SCAN single point with density of states (8 atoms, 196 k-points, 1,568-point k-mesh for the density of states): 17 s on 4 vCPUs (AMD EPYC).", "r²SCAN+SOC single point with density of states (8 atoms, 196 k-points, 1,568-point k-mesh for the density of states): 18 s on 16 vCPUs (AMD EPYC).", "Together these used 27 vCPU-minutes."]}}